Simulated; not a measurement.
{"formula": "CoPt5As", "space_group": "P4/mmm", "property": "Bader charges", "method": {"name": "r²SCAN, with Bader's analysis of the density", "program": "our DFT code", "known_error": "In our tests on over 100 crystals, our DFT code's and VASP's mean charges of an element differed by 0.01 e in the median, and by about 0.3 e at most, in perchlorates, where our DFT code's match a calculation with all the electrons."}, "notes": ["A Bader charge is not an oxidation state: in a salt it's usually smaller, and in an alloy it also counts how the atoms share the space.", "Our own script averages the atoms' charges, and gives any maximum of the density on a bond between two like atoms of a non-metal or metalloid to those atoms.", "Electrons between the atoms, as in an electride, count as an atom's unless the density has a maximum there.", "The values leave out spin–orbit coupling.", "The remaining notes are on the crystal's structure and ground state.", "r²SCAN puts the magnetic metals Cr, Fe and Co too low in energy beside many of their compounds, so one that has been made can seem unstable, most of all where that element is among its competing phases.", "r²SCAN can give a metal moments that are too large, or that the real one lacks, and can choose the wrong order."], "values": {"mean_charges_e": {"Co": 0.85, "Pt": -0.26, "As": 0.43}, "mean_basin_volumes_Å3": {"Co": 9.9, "Pt": 17.2, "As": 12.9}}, "structure": {"cell": {"a": 3.91, "c": 7.125}, "sites": [["Co", "1a", 0, 0, 0], ["Pt", "1c", 0.5, 0.5, 0], ["Pt", "4i", 0, 0.5, 0.2743], ["As", "1d", 0.5, 0.5, 0.5]], "relaxed_in": "r²SCAN", "starting_structure": "a calculated one from the Alexandria database"}, "ground_state": {"method": "r²SCAN", "program": "our DFT code", "energy_above_hull_meV_per_atom": 15, "magnetic_order": "antiferromagnetic"}, "run_times": {"this_property": ["Our DFT code, r²SCAN single point with Bader charges (28 atoms, 200 k-points, spin-polarised): 2.4 min on 16 vCPUs (AMD EPYC)."]}}